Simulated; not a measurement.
{"formula": "Na2Cu2ZrS4", "space_group": "C2/m", "property": "point defect", "of": {"defect": "Cu vacancy"}, "method": {"name": "HSE06 supercell at one k-point, with the atoms held where r²SCAN left them after a search in PBEsol, and corrected for its size", "program": "VASP 6.6.1, with our DFT code for the band gap and the permittivities, and pydefect 0.10.1 for the correction"}, "notes": ["The remaining notes are on the crystal's structure and ground state.", "r²SCAN puts Cu's and Ag's filled d levels too high, so such a compound's gap is typically 0.6 to 1.1 eV too narrow, and can close."], "caution": "Some of these results are doubtful; see the notes after them.", "structure": {"cell": {"a": 13.676, "b": 3.728, "c": 7.068, "beta": 112.45}, "sites": [["Na", "4i", 0.138, 0, 0.5591], ["Cu", "4i", 0.32, 0, 0.0116], ["Zr", "2a", 0, 0, 0], ["S", "4i", 0.2045, 0, 0.2008], ["S", "4i", 0.4891, 0, 0.2469]], "relaxed_in": "r²SCAN", "starting_structure": "a calculated one from the Materials Project"}, "values": {"host_band_gap_eV": 0.73, "stable_charges": [0, -1], "further_charges_may_be_stable": true, "transition_levels": [{"charges": "0/-1", "above_valence_band_eV": null, "below_conduction_band_eV": null}]}, "ground_state": {"method": "r²SCAN", "program": "our DFT code", "energy_above_hull_meV_per_atom": 1, "magnetic_order": "none"}, "notes_on_the_results": {"notes": ["Charges from +1 to −1 were calculated, in a supercell of 54 atoms whose images lie 9.5 Å apart. There, at one mean-value k-point, away from Γ, VASP relaxed six defect structures with PBEsol, and then, with r²SCAN, the best at each charge that the defect held. A relaxation stops, often at its first step in the second functional, once it is predicted to gain under 4 meV more in the first or 8 meV in the second, and that gain is counted. One that runs out of steps may have up to 50 meV left. The size correction (after Kumagai and Oba) uses a static permittivity of 12 to 33 by axis, from our DFT code's perturbation theory with r²SCAN. That functional gives this crystal a direct gap of only 0.11 eV, so the permittivity is a rough one, from a coarse k-mesh that avoids the points of high symmetry.", "VASP then ran HSE06 on two of the defect's structures and on the perfect cell, with the atoms held. Those are the states that were stable in r²SCAN or might become so, and the hybrid hasn't tested any other charge. The valence-band top is the perfect cell's highest level, moved by r²SCAN's step from its k-point to the true top, and the gap of 0.7 eV is HSE06's by our DFT code.", "As the Fermi level rises through the gap, the defect's charge goes from 0 to −1. (0/−1) isn't settled: at a charge of 0, not every starting structure settled in the search for a distortion that traps its hole. It isn't known whether the defect can turn positive.", "Counting from the valence-band top, the study from r²SCAN's energies, in the same gap, has (0/−1) not settled.", "At a charge of −1, its 4 nearest S (at first 2.27 to 2.43 Å away) move by under 0.05 Å on average, and its 2 nearest Cu (at first 2.63 Å away) move about 0.05 Å inwards.", "In HSE06 some of the charge is in a band at a charge of 0, so that state is left out.", "These further numbers aren't settled. A state at a charge of 0 isn't counted, since some of the charge is in a band. If it is counted, then by HSE06's own states, at 0 and −1, (0/−1) lies 0.16 eV above the valence-band top. The energy of so spread a hole depends on the cell. At its one k-point, the perfect crystal's highest filled level lies 0.11 eV below the valence-band top, and the hole gains up to 0.13 eV by exchange with itself."], "on_the_method": {"known_error": "This sort of defect wasn't checked systematically, but donors' levels deeper than 0.1 eV were 0.3 eV from measured ones on average, and anion vacancies' 0.5 eV."}}, "run_times": {"this_property": ["Our DFT code, r²SCAN single point (9 atoms, 60 k-points): 8 s on 4 vCPUs (Intel Xeon).", "Our DFT code, HSE06 single point with band energies, 2 runs (9 atoms, 108 k-points): 36 s (bands at 1 k-point) and 93 s (bands at 5 k-points) on 16 vCPUs.", "Our DFT code, HSE06 single point (9 atoms, 108 k-points): 43 s on 16 vCPUs (Intel Xeon).", "Our DFT code, r²SCAN single point with band energies (9 atoms, 108 k-points, bands at 4 k-points): 11 s on 4 vCPUs (Intel Xeon).", "Our DFT code, r²SCAN DFPT permittivity and Born charges with their ground state (9 atoms, 60 k-points): 48 s on 16 vCPUs (AMD EPYC).", "Our DFT code, r²SCAN DFPT Γ-point phonons with their ground state (9 atoms, 60 k-points): 7.0 min on 16 vCPUs (Intel Xeon).", "pydefect, finite-size charge corrections, 6 runs: 2 to 3 s each on 4 vCPUs, summing to 14 s.", "Its runs, timed or not, include those on the perfect crystal, and the semilocal search for the defect's structures."]}}